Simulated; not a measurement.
{"formula": "Li2Ni2PdO6", "space_group": "C2/m", "property": "refractive index and optical absorption", "method": {"name": "r²SCAN+U by independent particles, moved to HSE06's gap, without excitons, local fields, phonons or spin–orbit coupling", "program": "dft", "known_error": "We have no test on magnets, and in our tests on 54 other crystals with direct gaps over 1.2 eV, it missed the refractive index measured below the gap by 3% on average."}, "notes": ["The onsets share the error of HSE06's gap. In our tests on 44 magnetic insulators of 3d metals, HSE06 missed the measured gap, mostly an edge of absorption, by 0.7 eV on average, and was usually too wide.", "The remaining notes are on the crystal's structure and ground state.", "In our tests on oxides, the gap in r²SCAN with a U missed measured ones by 0.5 eV on average, and was about as often too wide as too narrow.", "r²SCAN+U can choose the wrong magnetic order, or give one to a crystal that really has none."], "caution": "Some of these results are doubtful; see the notes after them.", "values": {"refractive_index_at_long_wavelengths": 2.43, "electronic_permittivity": 5.91, "refractive_index_at_589_nm": 2.63, "refractive_index_at_589_nm_by_polarisation": {"at 8° from c": 2.31, "nearly perpendicular to the bc plane": 2.71, "along b": 2.83}, "birefringence_at_long_wavelengths": 0.452, "birefringence_at_589_nm": 0.518, "abbe_number": null, "onset_of_direct_absorption_at_1_per_μm_eV": 2.35, "onset_above_band_gap_eV": 0.1, "onset_of_direct_absorption_at_10_per_μm_eV": 3.41, "direct_absorption_at_589_nm_per_μm": 0, "efficiency_of_an_ideal_solar_cell_0.5_μm_thick_by_direct_absorption_percent": 14.3}, "structure": {"cell": {"a": 5.171, "b": 8.571, "c": 5.127, "beta": 110.41}, "sites": [["Li", "4g", 0, 0.1809, 0], ["Ni", "4h", 0, 0.3364, 0.5], ["Pd", "2c", 0, 0, 0.5], ["O", "4i", 0.2645, 0, 0.2946], ["O", "8j", 0.2179, 0.1783, 0.7212]], "relaxed_in": "r²SCAN+U (U = 2.4 eV on Ni)", "starting_structure": "a calculated one from the Alexandria database"}, "ground_state": {"method": "r²SCAN+U", "program": "dft", "energy_above_hull_meV_per_atom": 39, "magnetic_order": "antiferromagnetic"}, "notes_on_the_results": {"notes": ["Every transition is moved up by 1.57 eV, which makes the least direct gap 2.33 eV, as in HSE06. The band gap in HSE06 is 2.25 eV, and without phonons nothing is absorbed between the two.", "The transition across r²SCAN+U's least direct gap is weak: its Kane energy 2|p|²/m is 0.02 eV, as a mean over polarisations. No transition at that point up to 3.0 eV higher has a mean Kane energy of 1 eV.", "Some polarisation reaches 1 per μm at 2.33 eV, and at 2.60 eV all of them do, a spread of 0.27 eV. The first polarisation lies at 47° from c and the last along b, 90° apart.", "Up to 9 eV, the mean ε₂, smoothed by 0.1 eV, has a peak of 13 at 5.3 eV.", "The mean index rises by 0.1179 from 656 to 486 nm, for an Abbe number of 13.8, which doesn't count, since the crystal absorbs at or near those wavelengths.", "Sunlight (AM1.5G) offers 9.7 mA/cm² above the band gap of 2.25 eV, of which a film 500 nm thick on a mirror, with no reflection at its front, absorbs 8.0 by direct transitions. With only the radiative loss of a perfect absorber with that gap, a film's efficiency would be 14.3%. That is as uncertain as the absorption near the edge.", "The shift exceeds the gap that it corrects, so the strength of the absorption near the edge is uncertain. Where that absorption is strong, the index is uncertain too, even at long wavelengths. In a magnet one shift for all transitions is crude, and those within an ion's own shell, which colour many such crystals, are missing."]}, "run_times": {"this_property": ["HSE06 single point with band energies (22 atoms, 32 k-points, bands at 2 k-points, spin-polarised): 27 s on 16 vCPUs (AMD EPYC).", "r²SCAN+U single point with independent-particle optics (22 atoms, 180 k-points, 179 bands, k·p interpolation between the k-points, spin-polarised): 84 s on 16 vCPUs (Intel Xeon).", "r²SCAN+U single point with independent-particle optics (22 atoms, 180 k-points, 1 k-point for the optics, 57 empty bands, spin-polarised): 31 s on 16 vCPUs (AMD EPYC).", "Together these used 38 vCPU-minutes."]}}